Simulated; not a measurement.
{"material": "amorphous SiO₂/largely crystalline HfO₂ with an oxide layer of 50% B and 50% Sc, at 10.9×10¹⁴ cations/cm²", "family": "thinner and thicker dipole layers between amorphous silica and largely crystalline hafnia", "design": {"dopant": "Sc", "codopant": "B", "share": 50, "cations": 12}, "added_cations_1e14_per_cm2": {"B": 5.44, "Sc": 5.44}, "method": "Learned potentials made this structure. NEP89 quenched the two films, and PET-MAD relaxed them, and then, with every mass set to 25 u, melted the middle of the stack at 5000 K, held it at 3200 K for 4.5 ps, cooled it to 1400 K in 9 ps and then to 100 K, and relaxed it. r²SCAN in our DFT code at 500 eV (PAW, Γ point, dipole correction) then relaxed it for up to 12 steps, towards 0.12 eV/Å. Atoms tagged 0 stayed where the potentials put them, and those tagged 2 moved as one body. The undoped stacks' and crystalline oxides' values were calculated beforehand in our DFT code, with the same PAW files. A threshold shift is the vacuum step of a blank, which is the same stack with a layer of HfO₂, less this stack's. The blank's layer has as many cations as this one. What HSE06 adds to the blank is taken from a blank with eight. No cell was tested for whether bonds still join the silica to the hafnia.", "check_against_measurements": {"summary": "At these doses this method failed its check, on La, Al and Y. With 4 cations their shifts from the blank were 0.165 V off (root mean square), where predicting no shift gives 0.166, and with 12 they were 0.37 V off, against 0.29. From the stack with no layer, which wasn't the check's zero, they were 0.05 and 0.20 V off. At both doses the three came out in the measured order, and differences between them were 0.04 and 0.31 V off, against 0.26 and 0.47 for predicting none. The measured values were interpolated or scaled from other doses. The other elements, and the gap, thickness and energy, are unchecked.", "properties": {}}, "limits": "There is no silicon channel, gate metal or fixed charge, and the layer was put at the interface by hand. The potentials have no explicit long-range electrostatics. PET-MAD's energies favour large dipoles more than r²SCAN's do, so it probably exaggerates differences between layers. The slab's free faces can set its gap. The melt's height is fixed by an assumed volume for each oxide, which the added thickness mostly repeats.", "zero_of_the_shifts": "The blank only adds HfO₂ to HfO₂, which should shift nothing, yet its vacuum step lies 0.41 ± 0.05 V from that of the stack with no layer, for an unknown cause. So the zero of these shifts is unsure by about that much, and those from the blank were mostly more negative than the measured ones. This layer's mean shift is negative from the blank and positive from the stack with no layer, so the calculation doesn't show which way it moves a threshold.", "cells": 127, "threshold_shift_V": {"mean": -0.246, "standard_error": 0.081}, "added_thickness_angstrom": {"mean": 3.192, "standard_error": 0.021}, "slab_gap_r2SCAN_plus_HSE06_opening_eV": {"mean": 5.115, "standard_error": 0.043}, "energy_per_cation_from_crystalline_oxide_eV": {"mean": 0.123, "standard_error": 0.02}, "single_cells_shifts_V": [0.37, 0.3, -0.56, 1.43, 0.84, 0.66, -0.31, -0.43, 0.15, 0.07, -0.56, 0.94, -1.24, 0.67, -0.63, -0.13, -1.25, 0.11, -0.93, 1.14, 0.36, 0.66, 1.15, 0.89, -0.07, 1.11, -0.93, 0.63, -0.92, -0.18, -1.31, -1.77, -0.87, -1.7, 0.1, -0.74, 0.13, -0.44, -1.0, 0.96, -0.58, -1.8, 0.56, -1.76, -0.71, 0.15, -1.43, 0.93, 0.58, 0.44, -0.68, 1.38, -0.75, -2.19, 0.05, -0.31, -0.02, -0.43, 0.84, -0.09, 0.57, 0.33, 0.18, -0.34, 0.4, -0.76, -2.34, -0.01, 0.4, 0.57, -0.71, -0.08, -0.8, -0.95, 0.24, 0.6, -0.69, -0.03, 0.01, 1.01, -0.8, 1.41, -0.96, -0.22, 1.17, 2.52, 0.6, -1.89, 0.26, 0.43, -0.38, -0.88, -0.06, -1.0, -1.68, -0.62, -1.31, -0.37, 0.58, -0.06, -1.18, -1.76, -2.11, -0.92, -0.85, 0.09, 0.47, -1.76, 1.16, 0.3, -0.51, -0.31, -0.71, -0.45, -0.72, 0.07, -0.23, -1.55, -1.02, 0.12, 1.26, -0.58, -1.27, -0.26, -0.09, -1.94, -1.64], "report": "Means over 127 cells, each ± its standard error. Learned potentials melted, quenched and relaxed them, and r²SCAN relaxed their middles further.\nLeft out: 1 because an atom of the melt reached an outer face.\nThreshold shift from the blank: −0.25 ± 0.08 V. Single cells scatter by 0.91 V, with quartiles of −0.86, −0.22 and +0.40 V.\nThat is a dipole of −0.06 ± 0.02 D for each added cation, counted positive where the hafnia's side is positive.\nFrom the stack with no layer, the shift would be +0.16 ± 0.08 V. At this dose that zero came nearer the measurements, on the three elements that were compared.\nFormal ionic charges on the same atoms, with no electronic screening, would give −0.39 ± 0.31 V from the blank.\nIn 4 of the cells, HSE06 at fixed atoms moves the shift by +0.00 ± 0.00 V. That isn't included.\nNo measured shift was compared for B.\nMeasured with Sc alone, in other stacks: −0.05 V for a whole film of its oxide, with fixed charge taken out (Adachi et al., ECS Transactions 11(4), 157, 2007).\nB: effective coordination number 3.0, with B–O bonds of 1.37 Å. Of its oxygens, 23% also bind Si and 48% Hf. Its depths have a standard deviation of 2.0 Å.\nSc: effective coordination number 4.7, with Sc–O bonds of 2.07 Å. Of its oxygens, 29% also bind Si and 57% Hf. Its depths have a standard deviation of 2.0 Å.\nAgainst the stack with no layer, Si–O–Si bridges change by −1.5 ± 0.2 a cell, and oxygens on just one Si by +3.1 ± 0.4. Against the blank, whose HfO₂ itself opens about two bridges, they change by +0.8 ± 0.2 and −1.7 ± 0.4.\nThickness added to the stack with no layer: +3.19 ± 0.02 Å. The melt was held 3.18 Å taller, by an assumed 29.2 Å³ for each added cation with its oxygen, so this thickness mostly repeats an input.\nGap of the whole slab: 5.12 ± 0.04 eV, against 5.10 in the blank. It is r²SCAN's mean of 3.96 eV, plus the 1.15 eV that HSE06 adds in 4 of the cells.\nIn r²SCAN the highest filled state lies 94% on O, with 25% in the two unmelted outer layers. In r²SCAN the lowest empty state lies 40% on Hf, 37% on O, 20% on Sc, with 53% in the two unmelted outer layers. A state's shares are as our DFT code divides it among the atoms, and another division would give other shares.\nEnergy to take in a cation from B₂O₃ (space group 152, relaxed in r²SCAN in VASP) and Sc₂O₃ (space group 206, relaxed in r²SCAN in VASP): +0.12 ± 0.02 eV. It includes what the fast quench leaves in the glass.\nThe blank's layer has as many cations as this one. What HSE06 adds to the blank is taken from a blank with eight. No cell was tested for whether bonds still join the silica to the hafnia.\nr²SCAN's root mean square force on the melted atoms was 0.19 eV/Å before it relaxed them. The largest force left in a cell has a median of 0.10 eV/Å, and is at most 1.25.", "run_times": ["melt and quench of 2 cells with the learned potential PET-MAD, 64 runs (174 atoms): 3,039 to 5,379 s each on 4 vCPUs (AMD EPYC).", "r²SCAN relaxation in our DFT code, 127 runs (174 atoms): 98 to 826 s each on 16 vCPUs (AMD EPYC, Intel Xeon).", "HSE06 single point in our DFT code, 4 runs (174 atoms): 584 to 919 s each on 16 vCPUs (AMD EPYC, Intel Xeon)."]}